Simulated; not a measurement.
{"formula": "NaLaSn2Se4", "space_group": "P2/m", "property": "Bader charges", "method": {"name": "r²SCAN+rVV10, with Bader's analysis of the density", "program": "our DFT code", "known_error": "In our tests on over 100 crystals, our DFT code's and VASP's mean charges of an element differed by 0.01 e in the median, and by about 0.3 e at most, in perchlorates, where our DFT code's match a calculation with all the electrons."}, "notes": ["A Bader charge is not an oxidation state: in a salt it's usually smaller, and in an alloy it also counts how the atoms share the space.", "Our own script averages the atoms' charges, and gives any maximum of the density on a bond between two like atoms of a non-metal or metalloid to those atoms.", "The values leave out spin–orbit coupling.", "The remaining notes are on the crystal's structure and ground state.", "The gap in r²SCAN+rVV10 is typically 20 to 30% too narrow, by our tests."], "values": {"mean_charges_e": {"Na": 0.85, "La": 1.79, "Sn": 0.97, "Se": -1.15}, "mean_basin_volumes_Å3": {"Na": 9.7, "La": 22.4, "Sn": 23.9, "Se": 35.3}}, "structure": {"cell": {"a": 7.253, "b": 4.283, "c": 7.509, "beta": 108.73}, "sites": [["Na", "1a", 0, 0, 0], ["La", "1e", 0.5, 0.5, 0], ["Sn", "1f", 0, 0.5, 0.5], ["Sn", "1g", 0.5, 0, 0.5], ["Se", "2m", 0.2521, 0, 0.7529], ["Se", "2n", 0.255, 0.5, 0.2504]], "relaxed_in": "r²SCAN+rVV10", "starting_structure": "a calculated one from the Alexandria database"}, "ground_state": {"method": "r²SCAN+rVV10", "program": "our DFT code", "energy_above_hull_meV_per_atom": 74, "magnetic_order": "none"}, "run_times": {"this_property": ["Our DFT code, r²SCAN+rVV10 single point with Bader charges (8 atoms, 180 k-points): 39 s on 4 vCPUs (Intel Xeon)."]}}